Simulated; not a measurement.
{"formula": "RbH2I3O9", "space_group": "P1", "property": "point defect", "of": {"defect": "C on O's site", "site": ["O", "1a", 0.1034, 0.0015, 0.6488]}, "method": {"name": "r²SCAN supercell at one k-point, searched from several starting structures in PBEsol, corrected for its size, and set against HSE06's band edges", "program": "VASP 6.6.1, with our DFT code for the band edges and the permittivity, and pydefect 0.10.1 for the correction", "known_error": "Twenty-four acceptors' levels were 0.26 eV from measured ones on average, and mostly too deep; formation energies were 0.5 eV off for Schottky and Frenkel pairs, nearly all in halides, and a like calculation of neutral oxygen vacancies was 0.8 eV off."}, "notes": ["Charges from +4 to −2 were calculated, in a supercell of 60 atoms whose images lie 10.0 Å apart. There, at one mean-value k-point, away from Γ, VASP relaxed 22 defect structures with PBEsol, and then, with r²SCAN, the best at each charge that the defect held. A relaxation stops, often at its first step in the second functional, once it is predicted to gain under 4 meV more in the first or 8 meV in the second, and that gain is counted. One that runs out of steps may have up to 50 meV left. The size correction (after Kumagai and Oba) uses a static permittivity of 6.9 to 14.0 by axis. Of three sites it is on the one that is lowest at a charge of −2, by 0.05 and 0.58 eV in PBEsol. Its other charges were started only there, and on another site its levels may differ. Of the 18 sites that O has, only three were calculated.", "The band edges are HSE06's, by our DFT code, 4.8 eV apart. Aligned by the mean electrostatic potential, HSE06's valence-band top lies 0.56 eV below r²SCAN's, and its conduction-band bottom 0.33 eV above r²SCAN's, whose gap is 3.95 eV with the supercell's settings. These values leave out spin–orbit coupling, which narrows the ground state's gap by 0.10 eV. Unless it is said below, a deep level stays put while those edges move, so its depth changes by that edge's shift.", "Only the nearest neighbours are listed, so longer bonds may be left out.", "The remaining notes are on the crystal's structure and ground state.", "The gap in r²SCAN is typically 20 to 30% too narrow, by our tests."], "caution": "Some of these results are doubtful; see the notes after them.", "structure": {"cell": {"a": 7.482, "b": 7.591, "c": 8.245, "alpha": 77.96, "beta": 85.04, "gamma": 82.76}, "sites": [["Rb", "1a", 0, 0, 0], ["Rb", "1a", 0.2767, 0.63, 0.3044], ["H", "1a", 0.1271, 0.8703, 0.6398], ["H", "1a", 0.1652, 0.3113, 0.6815], ["H", "1a", 0.5654, 0.2275, 0.4782], ["H", "1a", 0.7156, 0.4057, 0.8189], ["I", "1a", 0.2992, 0.5148, 0.8151], ["I", "1a", 0.4918, 0.1343, 0.2321], ["I", "1a", 0.5409, 0.9434, 0.8007], ["I", "1a", 0.7482, 0.6876, 0.4878], ["I", "1a", 0.7844, 0.5016, 0.0652], ["I", "1a", 0.9771, 0.1483, 0.4664], ["O", "1a", 0.0022, 0.5773, 0.0563], ["O", "1a", 0.0472, 0.355, 0.5002], ["O", "1a", 0.1034, 0.0015, 0.6488], ["O", "1a", 0.1792, 0.6534, 0.6457], ["O", "1a", 0.2297, 0.287, 0.7861], ["O", "1a", 0.2734, 0.0584, 0.2426], ["O", "1a", 0.3763, 0.7886, 0.9009], ["O", "1a", 0.4482, 0.2426, 0.4249], ["O", "1a", 0.4534, 0.3532, 0.0944], ["O", "1a", 0.5212, 0.4798, 0.7162], ["O", "1a", 0.5509, 0.851, 0.4999], ["O", "1a", 0.5955, 0.0179, 0.985], ["O", "1a", 0.6788, 0.6124, 0.308], ["O", "1a", 0.7409, 0.7832, 0.7954], ["O", "1a", 0.7581, 0.1626, 0.5759], ["O", "1a", 0.8251, 0.2812, 0.2043], ["O", "1a", 0.8308, 0.3875, 0.8754], ["O", "1a", 0.9103, 0.8381, 0.3819]], "relaxed_in": "r²SCAN", "starting_structure": "a measured one from the Crystallography Open Database"}, "values": {"stable_charges": null, "transition_levels": null, "formation_energy_with_fermi_level_at_valence_band_top_eV": null, "formation_energy_with_fermi_level_in_mid_gap_eV": null}, "ground_state": {"method": "r²SCAN", "program": "our DFT code", "energy_above_hull_meV_per_atom": 0, "magnetic_order": "none"}, "notes_on_the_results": {"notes": ["The defect's levels aren't settled, since at a charge of +3, +2 and 0 the whole cell rearranged. Started from the same rearrangement, the perfect supercell gains nothing that matters in PBEsol, so the rearrangement is the defect's own, and reaches too far for this cell.", "The study goes on without counting those runs of the defect, so none of the numbers below is settled. That leaves no calculated state at a charge of +3 and +2, though one there may be stable. It may lie far lower, so any formation energy below may be far too high, and any charge beyond those that were calculated is a guess. As the Fermi level rises through the gap, the defect's charge goes from +1 to −2. (+1/−2) lies 2.57 eV above the valence-band top and 2.27 eV below the conduction-band bottom. It takes more than one electron at once (negative U), and there the charge 0 lies 0.10 eV higher and −1 lies 0.26 eV higher.", "At a charge of −2, it has 1 H at 1.10 Å and 1 O at 1.22 Å, where O had 1 H at 1.01 Å, and lies 1.5 Å off the site, and 2 H atoms have moved 1.6 to 1.9 Å off their sites. At a charge of +1, with one unpaired electron and 56% of the atoms' spin on one I, it has 1 H at 1.10 Å and 2 O at 1.24 to 1.33 Å, where O had 1 H at 1.01 Å, and lies 1.9 Å off the site, and one I atom has moved 1.5 Å off its site.", "Formation energy, not settled: 7.05 eV with the Fermi level in mid-gap (4.63 eV at the valence-band top and 2.66 eV at the conduction-band bottom), with chemical potentials, counted from the elements at 0 K, of −4.09 eV for C and 0.00 eV for O, in equilibrium with solid H₂O from the Materials Project, solid RbIO₃ from the Materials Project and solid CO₂ from the Materials Project. By these energies the crystal can't form from H₂, I₂ and O₂ at 1000 K and 1 bar (−0.71 eV for H, −1.06 eV for I and −1.10 eV for O), so the growth that needs the least of those gases is taken, whether or not it is the best.", "At a charge of −1 the defect can capture an electron from the conduction-band bottom, which frees 2.53 eV. Its luminescence isn't settled, since its levels aren't, so these numbers are only for information. The atoms then move, by 6.3 amu^½ Å in mass-weighted distance, and give 1.74 eV to phonons, so the emission peaks at 0.79 eV. Of that relaxation, 0.44 eV is the correction for the cell's size, mostly for the ions' polarisation beyond it. The motion and its forces are only those within the cell. By the forces that set off that motion, the phonons' mean energy is 51 meV, and so the Huang–Rhys factor is 34. That makes the band 0.70 eV wide at half its height in the cold, and 0.81 eV at 300 K. The two states' parabolas cross 0.09 eV up, which is the classical barrier to capture without light. Any error in HSE06's gap passes into these energies. This capture is at the level (−1/−2), 2.31 eV above the valence-band top and 2.53 eV below the conduction-band bottom. That isn't among the levels above, since the state at a charge of −1 misses being stable by 0.26 eV where it comes nearest. In that state, with one unpaired electron and 85% of the atoms' spin on one O and one I, it has 1 H at 1.10 Å and 1 O at 1.21 Å, where O had 1 H at 1.01 Å, and lies 1.6 Å off the site, and 2 H atoms have moved 1.5 to 1.6 Å off their sites.", "At a charge of +4, +3, +1 and 0 at least one starting structure didn't settle, or rearranged the whole cell, and is left out.", "These further numbers aren't settled. States at a charge of +3, +2 and 0 aren't counted, since the whole cell rearranged. If they are counted, then by r²SCAN's own states, at +3, +2, +1, 0, −1 and −2, (+3/+2) lies 0.95 eV above the valence-band top, (+2/+1) lies 1.50 eV above the valence-band top, (+1/0) lies 2.02 eV above the valence-band top and (0/−2) lies 2.00 eV below the conduction-band bottom. The formation energy in mid-gap is then 6.65 eV, under the conditions of growth that favour the defect most."]}, "run_times": {"this_property": ["Our DFT code, r²SCAN single point (30 atoms, 3×3×3 k-mesh): 15 s on 16 vCPUs (AMD EPYC).", "Our DFT code, HSE06 single point with band energies (30 atoms, 18 k-points, bands at 4 k-points): 5.5 min on 16 vCPUs (AMD EPYC).", "Our DFT code, r²SCAN single point with band energies (30 atoms, 48 k-points, bands at 4 k-points): 19 s on 16 vCPUs (AMD EPYC).", "Our DFT code, r²SCAN DFPT Γ-point phonons, permittivity and Born charges with their ground state (30 atoms, 3×3×3 k-mesh, further k-points of its own for the field's response): 2.9 min on 16 vCPUs (AMD EPYC).", "pydefect, finite-size charge corrections, 30 runs: 2 to 4 s each on 4 vCPUs, summing to 77 s.", "Its runs, timed or not, include those on the perfect crystal, and any on an element, but not those behind its hull of competing phases."]}}